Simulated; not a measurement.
{"formula": "TiTaP2", "space_group": "P-3m1", "property": "plasma frequency and Fermi velocity", "method": {"name": "r²SCAN", "program": "The DFT code and BoltzTraP2 26.3.1", "known_error": "In our tests on 28 metals, its plasma frequencies missed the measured ones by 13% in the median and were mostly too high, most of all in the magnets Fe and FeSn, at 1.7 and 2.6 times the measured."}, "notes": ["BoltzTraP2 interpolated the bands from 1027 irreducible k-points. The sums over the Fermi surface are at 300 K, without spin–orbit coupling. The plasma frequency is Drude's, unscreened. All electrons are taken to have one mean free path λ, which isn't calculated. Correlations that make electrons heavier are left out."], "structure": {"cell": {"a": 3.383, "c": 6.354}, "sites": [["Ti", "1a", 0, 0, 0], ["Ta", "1b", 0, 0, 0.5], ["P", "2d", "1/3", "2/3", 0.2461]], "relaxed_in": "r²SCAN", "starting_structure": "a calculated one from the Alexandria database"}, "values": {"plasma_frequency_eV": 4.24, "rms_fermi_velocity_1e5_m_per_s": 4.04, "resistivity_times_mean_free_path_1e-16_ohm_m2": 11.4, "lowest_plasma_frequency_eV": 4.04, "highest_plasma_frequency_eV": 4.62, "resistivity_times_mean_free_path_along_best_axis_1e-16_ohm_m2": 9.42, "resistivity_times_mean_free_path_along_worst_axis_1e-16_ohm_m2": 12.7}, "ground_state": {"method": "r²SCAN", "program": "dft", "energy_above_hull_meV_per_atom": 106, "magnetic_order": "none"}, "notes_on_the_results": {"notes": ["The plasma frequency is 4.04 eV in the ab plane and 4.62 along c, with a root mean square of 4.24. On their own k-mesh, these sums have 0.66 states per eV and atom at the Fermi level.", "The resistivity times λ is 12.7 × 10⁻¹⁶ Ω m² in the ab plane and 9.42 along c, with a harmonic mean of 11.4."]}, "run_times": {"this_property": ["r²SCAN single point with band energies, 4 runs (4 atoms, 864 k-points): from 6 s (bands at 320 k-points) to 12 s (bands at 377 k-points) on 4 vCPUs, summing to 38 s.", "r²SCAN single point with band energies (4 atoms, 864 k-points, bands at 1,027 k-points): 4 s on 16 vCPUs (AMD EPYC).", "BoltzTraP2, band interpolation and Boltzmann transport, 3 runs (4 atoms, 4 bands): from 4 s (161 irreducible k-points) to 9 s (1,027 irreducible k-points) on 4 vCPUs (Intel Xeon), summing to 17 s.", "Together these used 4.7 vCPU-minutes."]}}